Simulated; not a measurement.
{"property": "migration barrier of a dopant or an impurity", "host": "SiGe", "host_structure": "ordered zinc-blende", "guest": "Zn", "defect": "interstitial Zn", "charge": 0, "unpaired_electrons": 0, "choice_of_charge": "A rough first look in r²SCAN tried the charges +2 and 0. This one was taken as the lowest of those over part of the gap. It needn't be the stable one at a given Fermi level.", "definition": "The highest point of the lowest path that was found on which the guest can travel without end in at least one direction, counted from the defect's lowest form (a form is a relaxed local minimum), at a fixed charge and spin. As for diffusion in equilibrium, the path needn't pass through that form, though a guest that starts there has to get out of it first. The guest may take a host atom's site while that atom stays beside it (within 3.3 Å for the lowest form, unless the path has a lower one, and about 4.7 Å on the way, or 0.3 Å more in the larger cell). It leaves out the energy to form the defect, and any trapping at others.", "method": "Plane-wave PAW DFT in our DFT code, on the host's r²SCAN lattice, with the supercell fixed and all atoms free. Forms were relaxed from many starts and joined by climbing-image elastic bands, in r²SCAN at 420 eV, in 64 sites with 2×2×2 k-points. The search then went on from its low forms and hops in 216 sites with one mean-value k-point. In all it took 81 relaxations and 55 bands in r²SCAN. r²SCAN's barrier is from single points on the deciding structures, at 520 eV with 2×2×2 k-points. HSE06's adds to each of those the change from r²SCAN to HSE06 in the 64-site cell, where both relaxed the forms and the bands. HSE06 had no search of its own. The barrier has no spin polarisation. Single points at 420 eV, with the searches' k-points, then tested the lowest form and the highest saddle against r²SCAN's triplet and, if that lay under 2.5 eV above, against a start with opposite spins. Warnings about magnetism can come from those. There is no zero-point, thermal, spin–orbit or added dispersion term.", "known_errors": "Against measured barriers of interstitials, r²SCAN missed 13 in covalent semiconductors, mostly silicon, by 0.11 eV on average (at worst 0.75 too low); 5 of H, Li and He in TiO₂, SnO₂ and In₂O₃ by 0.42 eV on average (at worst 1.15 too low); and 10 loosely measured ones, most in nitrides, by 0.43 eV on average (at worst 1.15 too low). HSE06 did about as well. None was of a halogen or in HfO₂, ZrO₂ or Al₂O₃, and a measured barrier can include trapping or be along a harder direction. The search can miss a lower form or path. A second one, with other random starts and twice the effort, moved 3 of 97 barriers by over 0.1 eV. VASP, on the same structures, came within 0.02 eV of 18 r²SCAN barriers of closed-shell defects in hosts with a gap, on average, and 0.11 at worst.", "migration_barrier_eV": {"r2SCAN": 1.04, "HSE06": 1.1}, "r2SCAN_barrier_is_for_travel": "in all three dimensions", "directions": {"about": "These are r²SCAN's as relaxed, and those by extent count from form A. Directions and planes are in the conventional cell, and stand for their equivalents, which together may span more dimensions than one path does. All but the lowest had a lighter search, and so are upper bounds.", "r2SCAN_barriers_by_extent_of_travel_eV": {"in all three dimensions": 1.07}}, "path": {"about": "Structures and energies here are r²SCAN's as relaxed, before the final single points, and energies count from form A. A letter stands for all of a form's copies by symmetry, and a hop may be taken either way. Up to five of the lowest forms are listed, with those on the path. Other atoms than those named may lie well off their sites.", "forms": {"A": {"r2SCAN_energy_eV": 0.0, "is": "Zn between the sites. Nearest to the guest are 4 Si at 2.47 Å and 6 Ge at 2.82 to 2.84 Å."}, "B": {"r2SCAN_energy_eV": 0.27, "is": "Zn 0.4 Å from a site of Si, with a displaced Si atom 2.3 Å from it. Nearest to the guest are 1 Si at 2.27 Å, 1 Ge at 2.28 Å and 3 Ge at 2.62 Å."}, "C": {"r2SCAN_energy_eV": 0.41, "is": "Zn between the sites. Nearest to the guest are 4 Ge at 2.52 to 2.54 Å and 6 Si at 2.76 to 2.82 Å."}, "D": {"r2SCAN_energy_eV": 0.65, "is": "Zn 0.5 Å from a site of Ge, with a displaced Ge atom 2.3 Å from it. Nearest to the guest are 1 Si at 2.23 Å, 1 Ge at 2.30 Å and 3 Si at 2.66 Å."}, "E": {"r2SCAN_energy_eV": 1.05, "is": "Zn on a site of Ge, with a displaced Ge atom 2.5 Å from it. Nearest to the guest are 2 Si at 2.32 Å, 1 Ge at 2.51 Å and 2 Si at 2.57 to 2.59 Å."}}, "hops": [{"hop": 1, "between": ["A", "C"], "largest_moves": "Zn by 2.4 Å", "r2SCAN_energies_along_it_eV": [0.0, 0.19, 0.74, 1.07, 0.62, 0.43], "is_the_highest": true}], "a_sequence_of_hops_that_repeats": [1, 1], "at_the_highest_saddle": "Nearest to the guest are 3 Si at 2.41 to 2.43 Å and 3 Ge at 2.48 to 2.50 Å."}, "r2SCAN_as_relaxed_by_sites_in_the_supercell_eV": {"64": 1.05, "216": 1.07, "64, for the larger cell's form and saddle": 1.05}, "structures": {"about": "The cells are the host's r²SCAN ones. The atoms are those within 4.5 Å of the guest, in Å from it, as r²SCAN relaxed them. The saddle needn't lie beside the lowest form.", "space_group": "F-43m (216)", "conventional_cell_ang": [[5.545, 0.0, 0.0], [0.0, 5.545, 0.0], [0.0, 0.0, 5.545]], "supercell_ang": [[0.0, 0.0, 16.635], [16.635, 0.0, 0.0], [0.0, 16.635, 0.0]], "lowest_form": ["Zn 0.00 0.00 0.00", "Si 1.42 1.42 1.43", "Si -1.43 1.42 -1.42", "Si 1.42 -1.43 -1.42", "Si -1.43 -1.43 1.43", "Ge 2.82 -0.01 0.01", "Ge -0.01 2.82 0.01", "Ge -0.01 -0.01 -2.82", "Ge -0.01 -0.01 2.84", "Ge -0.01 -2.84 0.01", "Ge -2.84 -0.01 0.01"], "highest_saddle": ["Zn 0.00 0.00 0.00", "Si -0.62 -2.24 0.62", "Si -0.64 0.64 -2.25", "Si 2.25 0.64 0.64", "Ge 0.87 2.15 -0.87", "Ge -2.15 -0.90 -0.89", "Ge 0.89 -0.90 2.15", "Ge -1.93 1.92 1.93", "Si -3.40 0.57 0.57", "Si -0.57 0.57 3.40", "Si -0.58 3.40 0.58", "Si 2.15 -2.15 -2.15", "Ge 0.78 -0.79 -3.57", "Ge 3.57 -0.79 -0.78", "Ge 0.79 -3.57 -0.79"]}, "warnings_in_any_run_including_those_set_aside": {"cutoff_below_recommended": "The cutoff of 420 eV is below the recommended 500 eV.", "neb_end_point": "The last end point is at least 0.363 eV higher than another geometry on the same side of the energy maximum, so the barrier from this end point is underestimated.", "lost_moment": "An atom or the cell lost its initial magnetic moment."}, "run_times": ["a first look at one charge, with several r²SCAN relaxations side by side, in our DFT code (65 atoms): 391 s on 16 vCPUs (AMD EPYC).", "a stretch of the search, which is many r²SCAN relaxations and elastic bands, in our DFT code, 4 runs (65 to 217 atoms): 2,969 to 6,298 s each on 16 vCPUs (AMD EPYC).", "r²SCAN single point, in our DFT code, 2 runs (65 atoms): 50 to 76 s each on 16 vCPUs (AMD EPYC).", "r²SCAN single point, at the higher cutoff and on the finer mesh, in our DFT code, 2 runs (217 atoms): 317 to 354 s each on 16 vCPUs (AMD EPYC).", "relaxations in r²SCAN and then in HSE06, in our DFT code (65 atoms): 175 s on 16 vCPUs (AMD EPYC).", "elastic bands in r²SCAN and then in HSE06, with their ends' relaxations, in our DFT code (65 atoms): 1,028 s on 16 vCPUs (AMD EPYC).", "HSE06 single point, in our DFT code (65 atoms): 242 s on 16 vCPUs (AMD EPYC).", "r²SCAN single points that test a closed shell against spin-polarised states, in our DFT code (217 atoms): 717 s on 16 vCPUs (AMD EPYC).", "r²SCAN and HSE06 single points that test a closed shell against spin-polarised states, in our DFT code, 2 runs (65 atoms): 1,078 to 1,227 s each on 16 vCPUs (AMD EPYC)."]}